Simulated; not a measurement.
{"formula": "Sr3OSe2", "space_group": "C2/c", "property": "spin–orbit splittings at the band edges", "method": {"name": "r²SCAN with spin–orbit coupling", "program": "dft", "known_error": "In our tests on 11 semiconductors with no atom heavier than tellurium, r²SCAN's split-off energies were typically 5% under the measured ones (in Carrier and Wei, arXiv:cond-mat/0403409), while its gaps are usually too narrow, and its spin splittings have had only one test against measurement (Sakano et al., arXiv:1205.3005)."}, "notes": ["The bands, and so the gap, were made self-consistent with spin–orbit coupling, with no atom moved.", "The crystal has an inversion, which with time reversal keeps every level twofold, so no band's spins are split.", "The remaining notes are on the crystal's structure and ground state.", "The gap in r²SCAN+rVV10 is typically 20 to 30% too narrow, by our tests."], "structure": {"cell": {"a": 6.661, "b": 13.423, "c": 14.751, "beta": 94.46}, "sites": [["Sr", "4e", 0, 0.0118, 0.25], ["Sr", "4e", 0, 0.4008, 0.25], ["Sr", "8f", 0.1862, 0.3255, 0.8684], ["Sr", "8f", 0.2348, 0.0963, 0.5325], ["O", "8f", 0.2225, 0.4959, 0.8391], ["Se", "8f", 0.22, 0.2074, 0.3451], ["Se", "8f", 0.2398, 0.1032, 0.9263]], "relaxed_in": "r²SCAN+rVV10", "starting_structure": "a calculated one from the Alexandria database"}, "values": {"r²SCAN_gap_without_the_coupling_eV": 3.24, "r²SCAN_gap_with_the_coupling_eV": 3.15, "valence_top_at": "Γ", "conduction_bottom_at": "Γ", "valence_spin_splitting_meV": 0, "valence_spin_splitting_coefficient_α_eV_Å": 0, "conduction_spin_splitting_meV": 0, "conduction_spin_splitting_coefficient_α_eV_Å": 0}, "ground_state": {"method": "r²SCAN+rVV10", "program": "dft", "energy_above_hull_meV_per_atom": 109, "magnetic_order": "none"}, "notes_on_the_results": {"notes": ["Without the coupling, neither edge is a threefold level that lies clear of the other bands, so no split-off energy is given."]}, "run_times": {"this_property": ["r²SCAN single point (24 atoms, 16 k-points): 23 s on 4 vCPUs (Intel Xeon).", "r²SCAN single point (24 atoms, 75 k-points): 21 s on 16 vCPUs (AMD EPYC).", "r²SCAN single point with band energies, 2 runs (24 atoms, 16 k-points): 13 s (bands at 13 k-points) and 16 s (bands at 34 k-points) on 16 vCPUs (AMD EPYC).", "r²SCAN+SOC single point with band energies (24 atoms, 16 k-points, with a search for the band edges over many further k-points): 31 s on 16 vCPUs (AMD EPYC).", "Together these used 23 vCPU-minutes."]}}